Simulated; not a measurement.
{"formula": "Ca6Ni5O15", "space_group": "P2_1", "property": "magnetic ground state among collinear orders", "method": {"name": "r²SCAN+U (U = 2.4 eV on Ni)", "program": "dft", "known_error": "On oxides and halides with a U in our tests, it told rightly whether a magnet has a net moment or is an antiferromagnet in 158 of 184, missed measured ordered moments by 0.3 μB on average, and gave an order to 10 of 11 that really have none. Its competing phases and elements may have used one too. Put on one zero, their energies agreed within 0.13 meV per atom in nine of ten, but about one magnetic run in fifty ended in another state."}, "notes": ["The moments are spins alone, and a site's is that within a sphere whose radius is about 0.4 of its atom's shortest bond.", "A label such as Ni5 counts that element's sites, in the structure's order.", "In our tests on oxides, the gap in r²SCAN with a U missed measured ones by 0.5 eV on average, and was about as often too wide as too narrow.", "With a U, an order of the d orbitals can distort a crystal far more than it really does."], "caution": "Some of these results are doubtful; see the notes after them.", "values": {"magnetic_order": "antiferromagnetic", "kind_of_order_is_decided_in_this_method": false, "net_moment_μB_per_formula_unit": 0.0, "site_moments_μB": {"Ni5": [0.92, -0.92], "Ni4": [0.93, -0.93], "O11": [0.14, -0.14], "O15": [0.15, -0.15], "O9": [0.1, -0.1], "O14": [0.1, -0.1]}, "list_of_orders_from_another_structure_or_filling": [{"order": "parallel spins (1.1 μB on Ni)", "energy_meV_per_magnetic_atom": 0}, {"order": "spins opposed in none of the Ni–Ni pairs at 2.43 Å and 1/3 at 5.52 Å (1.1 μB on Ni)", "energy_meV_per_magnetic_atom": 0.7}, {"order": "spins opposed in none of the Ni–Ni pairs at 2.43 Å and all at 5.52 Å (1.1 μB on Ni)", "energy_meV_per_magnetic_atom": 0.7}, {"order": "spins opposed in none of the Ni–Ni pairs at 2.43 Å and 2/3 at 5.52 Å (1.1 μB on Ni)", "energy_meV_per_magnetic_atom": 0.9}, {"order": "spins opposed in all of the Ni–Ni pairs at 2.43 Å and 1/3 at 5.52 Å", "energy_meV_per_magnetic_atom": 61}, {"order": "the ground state's order (spins opposed in all of the Ni–Ni pairs at 2.43 Å and all at 5.52 Å)", "energy_meV_per_magnetic_atom": 146}]}, "structure": {"cell": {"a": 6.655, "b": 9.138, "c": 9.783, "beta": 95.17}, "sites": [["Ca", "2a", 0.001, 0, 0.2449], ["Ca", "2a", 0.1857, 0.3003, 0.099], ["Ca", "2a", 0.1928, 0.8047, 0.5918], ["Ca", "2a", 0.3554, 0.969, 0.9243], ["Ca", "2a", 0.3571, 0.475, 0.4283], ["Ca", "2a", 0.4953, 0.3386, 0.7556], ["Ni", "2a", 0.0004, 0.6485, 0.2513], ["Ni", "2a", 0.1976, 0.6427, 0.0511], ["Ni", "2a", 0.2028, 0.1513, 0.5512], ["Ni", "2a", 0.3989, 0.1534, 0.3499], ["Ni", "2a", 0.4034, 0.6446, 0.8533], ["O", "2a", 0.0738, 0.6216, 0.4395], ["O", "2a", 0.0766, 0.1215, 0.9356], ["O", "2a", 0.1517, 0.249, 0.3805], ["O", "2a", 0.1531, 0.7393, 0.8777], ["O", "2a", 0.1581, 0.2952, 0.679], ["O", "2a", 0.1644, 0.7903, 0.18], ["O", "2a", 0.2101, 0.5282, 0.2076], ["O", "2a", 0.2167, 0.0318, 0.7055], ["O", "2a", 0.2606, 0.4771, 0.9466], ["O", "2a", 0.2785, 0.9949, 0.4393], ["O", "2a", 0.3405, 0.0615, 0.1566], ["O", "2a", 0.3402, 0.5704, 0.6726], ["O", "2a", 0.4676, 0.7027, 0.0377], ["O", "2a", 0.473, 0.2139, 0.55], ["O", "2a", 0.4928, 0.3166, 0.2603]], "relaxed_in": "r²SCAN+U (U = 2.4 eV on Ni)", "starting_structure": "a guess, made by putting other elements into another crystal's structure, and relaxing or resizing it with learned potentials"}, "ground_state": {"method": "r²SCAN+U", "program": "dft", "energy_above_hull_meV_per_atom": 30}, "notes_on_the_results": {"notes": ["The lowest orders lie so close that the rougher and the final runs rank them differently, so the kind of order isn't decided.", "By their coarse meshes of k-points, the list's energies can be several meV off.", "The runs in the list of orders had another structure, spin state or filling of the orbitals than the ground state, so their energies don't measure the coupling of its spins.", "The crystal's relaxation began in space group R32 with 26 atoms in the primitive cell, and didn't keep that symmetry.", "Spins are opposed in all of the Ni4–Ni5 pairs at 2.48 Å. The spins form alternating (001) layers, 2.0 to 2.9 Å apart.", "No state is clearly lower than this one, of those found from ten collinear starts. The list's distances and energies, per magnetic atom, are from rougher runs with fewer k-points, on the structure to which parallel spins first relaxed. With the two compared states relaxed and with the full k-points, this state lies 1.1 meV per magnetic atom below parallel spins. The list leaves out further states, from +65 up. In the list, the state at +146 is a metal. The atoms that count as magnetic here are 2/5 of the Ni.", "This order ends lower than in the list, after a relaxation that shifts atoms by up to 0.12 Å.", "Parallel spins gain 127 meV per magnetic atom by a distortion that changes the crystal's symmetry, to which an opposed order led, and the comparison allows for that.", "The electrons with a U may settle in several states, and this is the lowest that a search found in this cell. The orbitals with a U have less symmetry than the starting structure, and the atoms were free to follow."]}}